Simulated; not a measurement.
{"formula": "Se", "space_group": "C2/m", "property": "relaxed structure and formation energy", "method": {"name": "r²SCAN+rVV10", "program": "dft", "known_error": "On layered crystals in our tests, it missed measured formation enthalpies by 0.08 eV per atom and volumes by 1.9% on average. Its competing phases and elements may have used any of our builds. Put on one zero, their energies agreed within 0.13 meV per atom in nine of ten, but about one magnetic run in fifty ended in another state."}, "notes": ["A learned potential took the relaxation's first steps, and DFT finished it. No distortion of lower symmetry was looked for, except any that an order of spins or orbitals brings, so the crystal may be unstable against one.", "The hull is built from a list of measured and predicted phases of these elements, in the same method. Most of those were relaxed by a learned potential and then loosely by DFT, which in a few left the potential's cell as it was.", "A label such as Se1 counts that element's sites, in the structure's order.", "The formation energy is relative to trigonal Se."], "caution": "Some of these results are doubtful; see the notes after them.", "values": {"formation_energy_eV_per_atom": 0.086, "energy_above_hull_meV_per_atom": 86, "cohesive_energy_eV_per_atom": 2.62, "band_gap_eV": 0.54, "gap_is_direct": false, "least_direct_gap_eV": 0.79, "density_g_per_cm3": 5.15, "volume_Å3_per_atom": 25.48, "magnetic_order": "none", "dimensions_of_bonding": 2, "is_polar": false, "nearest_neighbours_Å": {"Se–Se": 2.36}, "neighbours": {"Se1": "4 Se at 2.67 Å", "Se2": "3 Se (1 at 2.36 and 2 at 2.67 Å)"}}, "measured": ["Measured on Se (P3121): band gap 1.8 eV (0 K).", "Measured on Se (P3121): band gap 1.74 eV.", "Measured on Se (grey selenium): band gap 1.8 eV (300 K).", "Measured on Se (P3121): cohesive energy 227.2 kJ/mol (sublimation enthalpy at 298 K).", "Measured on Se (P3121): cohesive energy 2.35 eV per atom (sublimation energy).", "Measured on Se (hexagonal chains, P3121): density 4.81 g/cm³ (298 K).", "Measured on Se (gray (metallic), hexagonal, P3121): density 4.81 g/cm³ (293 K).", "Measured on Se (grey, P3121): density 4810 kg/m³.", "Measured on Se (amorphous): formation enthalpy 5 kJ/mol (relative to trigonal Se).", "Measured on Se (amorphous, vitreous): formation enthalpy 5 kJ/mol (298 K, relative to gray Se).", "Measured on Se (amorphous, vitreous): formation enthalpy 5 kJ/mol (298 K).", "Measured on Se (P3221): smallest direct gap 1.95 eV (at an unstated temperature).", "Measured on Se (P21/c): volume 28.47 Å³/atom (173 K, diffraction).", "Measured on Se (P21/c): volume 29.81 Å³/atom (299 K, diffraction).", "Measured on Se (P21/c): volume 29.25 Å³/atom (150 K, diffraction)."], "structure": {"cell": {"a": 8.136, "b": 3.72, "c": 5.059, "beta": 92.78}, "sites": [["Se", "2a", 0, 0, 0], ["Se", "4i", 0.395, 0, 0.3303]], "relaxed_in": "r²SCAN+rVV10", "before_relaxation": {"source": "a calculated one from the Alexandria database", "space_group": "C2/m", "cell": {"a": 9.536, "b": 3.75, "c": 5.022, "beta": 92.52}, "sites": [["Se", "2a", 0, 0, 0], ["Se", "4i", 0.4088, 0, 0.3304]]}}, "notes_on_the_results": {"notes": ["With a gap as narrow as this crystal's, r²SCAN+rVV10 can put the wrong valley lowest, as it does in Ge.", "The strongest bonds, judged by their lengths, form layers, and the shortest contact between those is Se–Se at 3.52 Å.", "Another structure of this formula, a measured one (COD 9008579) in space group P3_221, whose strongest bonds, judged by their lengths, form chains, lies 86 meV per atom below the crystal. That structure has a formation energy of 0.000 eV per atom and 26.8 Å³ per atom, and is listed with 3 atoms in its primitive cell. On its own mesh of k-points, that structure's gap is 1.1 eV in r²SCAN+rVV10.", "No moments survive from a start with parallel spins.", "The band gap is indirect, from a point near k = (0.82, 0.19, 0.26) to a point near k = (0.4, 0, −0.2). The least direct gap lies at the zone-boundary point k = (1, 0, 0). Here k is in the reciprocal axes of the conventional cell.", "At its size, the gap in r²SCAN+rVV10 is typically 20 to 40% too narrow, by our tests, and can be under half the real one."]}, "run_times": {"relaxation_and_ground_state": ["The learned potential PET-MAD, first guess at the structure, which DFT may not use (3 atoms): 10 s on 4 vCPUs (Intel Xeon).", "r²SCAN+rVV10 single point (3 atoms, 120 k-points, spin-polarised): 9 s on 4 vCPUs (AMD EPYC).", "r²SCAN+rVV10 relaxation, 2 runs (3 atoms): 10 s (120 k-points, 11 steps) and 15 s (240 k-points, 10 steps) on 4 vCPUs (AMD EPYC).", "r²SCAN+rVV10 relaxation (3 atoms, 480 k-points, 8 steps): 9 s on 16 vCPUs (AMD EPYC).", "r²SCAN+rVV10 single point with band energies, 5 runs (3 atoms, 288 k-points): from 5 s (bands at 30 k-points) to 11 s (bands at 468 k-points) on 4 vCPUs (AMD EPYC), summing to 36 s.", "Together these used 7.7 vCPU-minutes."]}}